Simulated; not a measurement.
{"formula": "InAlS3", "space_group": "Cmc2_1", "property": "electronic permittivity and Born charges", "method": {"name": "HSE06 perturbation theory, with the ions held, on the structure from r²SCAN+rVV10", "program": "dft", "known_error": "In our tests of HSE06 on 19 crystals without moments, the electronic permittivity was typically 2% from the measured one, and at worst 35% too low."}, "notes": ["The indices and the reflectance, at normal incidence, hold well below the gap and above the vibrations, and the polarisability is by Clausius and Mossotti's relation. A single permittivity is a mean over directions, and the single index and the reflectance follow from the mean electronic permittivity. The principal indices are listed lowest first, and the birefringence is their spread.", "Tensors have x along a and y in the plane of a and b, and a Born tensor is that of the atom at its site's listed position, with a row for each direction of the field. An element's sites are numbered in the structure's order.", "The structure's stability wasn't tested in HSE06.", "The remaining notes are on the crystal's structure and ground state.", "The gap in r²SCAN+rVV10 is typically 20 to 30% too narrow, by our tests."], "caution": "Some of these results are doubtful; see the notes after them.", "values": {"electronic_permittivity": 5.29, "refractive_index": 2.3, "principal_refractive_indices": [2.147, 2.37, 2.375], "birefringence": 0.228, "reflectance_below_the_gap": 0.155, "electronic_polarisability_Å3_per_formula_unit": 15.6, "electronic_permittivity_tensor": [[5.61, 0, 0], [0, 4.61, 0], [0, 0, 5.64]], "born_charges_e": [{"site": "In", "mean": 3.41, "tensor": [[3.86, 0, 0], [0, 2.66, 0.29], [0, 0.4, 3.71]]}, {"site": "Al", "mean": 2.48, "tensor": [[2.75, 0, 0], [0, 1.6, -0.09], [0, -0.48, 3.11]]}, {"site": "S1", "mean": -1.82, "tensor": [[-2.54, 0, 0], [0, -1.15, -0.22], [0, -0.3, -1.77]]}, {"site": "S2", "mean": -2.12, "tensor": [[-2.01, 0, 0], [0, -2.09, -0.28], [0, -0.29, -2.26]]}, {"site": "S3", "mean": -1.96, "tensor": [[-2.06, 0, 0], [0, -1.02, -0.41], [0, -0.24, -2.79]]}]}, "structure": {"cell": {"a": 3.763, "b": 19.274, "c": 6.139}, "sites": [["In", "4a", 0, 0.1665, 0], ["Al", "4a", 0, 0.3857, 0.0603], ["S", "4a", 0, 0.065, 0.7016], ["S", "4a", 0, 0.2808, 0.2391], ["S", "4a", 0, 0.3949, 0.6996]], "relaxed_in": "r²SCAN+rVV10", "starting_structure": "a calculated one from the Alexandria database"}, "ground_state": {"method": "r²SCAN+rVV10", "program": "dft", "energy_above_hull_meV_per_atom": 3, "magnetic_order": "none"}, "notes_on_the_results": {"notes": ["Those differ slightly, which adds to the error of any difference between the runs, and can by itself fail a check.", "The field's k-mesh was a little too coarse. So HSE06's response is corrected by two thirds of the change that r²SCAN shows from that mesh to a converged one, since HSE06's electronic permittivity changed by about that share in our tests. Uncorrected, the mean electronic permittivity is 5.17.", "Light that passes straight through the layers has indices of 2.370 and 2.375, which differ by 0.006."]}, "run_times": {"this_property": ["HSE06 single point (10 atoms, 20 k-points): 10 s on 16 vCPUs (AMD EPYC).", "HSE06 DFPT permittivity and Born charges with their ground state (10 atoms, 20 k-points): 6.5 min on 16 vCPUs (AMD EPYC).", "r²SCAN DFPT permittivity and Born charges with their ground state (10 atoms, 20 k-points): 60 s on 4 vCPUs (AMD EPYC).", "r²SCAN DFPT permittivity and Born charges with their ground state (10 atoms, 60 k-points, further k-points of its own for the field's response): 11 s on 16 vCPUs (AMD EPYC).", "Together these used 1.9 vCPU-hours."]}}